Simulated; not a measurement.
{"formula": "Ti6C2N", "space_group": "P4_2/mnm", "property": "relaxed structure and formation energy", "method": {"name": "r²SCAN", "program": "dft", "known_error": "On alloys and other crystals with few anions or none in our tests, it missed measured formation enthalpies by 0.05 eV per atom and volumes by 1.5% on average. Its competing phases and elements may have used any of our builds. Put on one zero, their energies agreed within 0.13 meV per atom in nine of ten, but about one magnetic run in fifty ended in another state."}, "notes": ["A learned potential took the relaxation's first steps, and DFT finished it. No distortion of lower symmetry was looked for, except any that an order of spins or orbitals brings, so the crystal may be unstable against one.", "The hull is built from a list of measured and predicted phases of these elements, in the same method. Most of those were relaxed by a learned potential and then loosely by DFT, which in a few left the potential's cell as it was.", "In our tests the cohesive energies of 22 transition metals missed by 0.4 eV per atom on average, and a compound carries its elements' errors in proportion.", "The states at the Fermi level are averaged over about 0.1 eV.", "A label such as Ti1 counts that element's sites, in the structure's order.", "The formation energy is relative to ω-Ti (lower in r²SCAN than its usual form), graphite and N₂ molecules.", "Our list of phases has no other structure of this formula, so none was compared."], "values": {"formation_energy_eV_per_atom": -0.987, "energy_above_hull_meV_per_atom": 4, "cohesive_energy_eV_per_atom": 6.33, "band_gap_eV": 0.0, "states_at_fermi_level_per_eV_per_atom": 0.57, "unenhanced_sommerfeld_coefficient_mJ_per_K2_per_mol_of_atoms": 1.34, "density_g_per_cm3": 4.68, "volume_Å3_per_atom": 12.83, "magnetic_order": "none", "dimensions_of_bonding": 3, "is_polar": false, "nearest_neighbours_Å": {"Ti–N": 2.08, "Ti–C": 2.1}, "neighbours": {"Ti1": "1 N at 2.09 Å, 2 C at 2.12 Å and 11 Ti at 2.86 to 3.12 Å", "Ti2": "1 N at 2.08 Å, 2 C at 2.10 and 2.11 Å and 11 Ti at 2.84 to 3.12 Å", "C": "6 Ti (2 at 2.10, 2 at 2.11 and 2 at 2.12 Å) [CTi₆ octahedron, angles 85 to 95°]", "N": "6 Ti (4 at 2.08 and 2 at 2.09 Å) [NTi₆ octahedron, angles 86 to 94°]"}, "lowest_mixture_of_other_formulas": [{"formula": "Ti6CN2", "space_group": "P4_2/mnm", "share_of_atoms": 0.5, "formation_energy_eV_per_atom": -1.229, "structure_is_from": "Alexandria"}, {"formula": "Ti3C2", "space_group": "Fddd", "share_of_atoms": 0.417, "formation_energy_eV_per_atom": -0.903, "structure_is_from": "Alexandria"}, {"formula": "Ti", "share_of_atoms": 0.083}], "energy_above_that_mixture_meV_per_atom": 4}, "structure": {"cell": {"a": 4.986, "c": 9.289}, "sites": [["Ti", "4f", 0.297, 0.297, 0], ["Ti", "8j", 0.2985, 0.2985, 0.3361], ["C", "4e", 0, 0, 0.3322], ["N", "2a", 0, 0, 0]], "relaxed_in": "r²SCAN", "before_relaxation": {"source": "a calculated one from the Alexandria database", "space_group": "P4_2/mnm", "cell": {"a": 5.005, "c": 9.317}, "sites": [["Ti", "4f", 0.2971, 0.2971, 0], ["Ti", "8j", 0.2985, 0.2985, 0.336], ["C", "4e", 0, 0, 0.3324], ["N", "2a", 0, 0, 0]]}}, "notes_on_the_results": {"notes": ["Through its 2 C and 1 N, each Ti shares an edge with 1 Ti, and corners with 13 Ti (Ti–N/C–Ti 89 to 180°).", "The relaxed crystal is itself among the listed phases, one from Alexandria.", "No lower state came from starting with parallel or opposed spins."]}, "run_times": {"relaxation_and_ground_state": ["The learned potential PET-MAD, first guess at the structure, which DFT may not use (18 atoms): 13 s on 4 vCPUs (AMD EPYC).", "r²SCAN single point, 7 runs (18 atoms): from 12 s (75 k-points, spin-polarised) to 27 s (384 k-points) on 4 vCPUs (AMD EPYC), summing to 2.4 min.", "r²SCAN single point, 4 runs (18 atoms, 150 k-points, spin-polarised, light settings): 10 to 17 s each on 16 vCPUs (AMD EPYC), summing to 54 s.", "r²SCAN relaxation (18 atoms, 192 k-points, 5 steps): 9 s on 16 vCPUs (AMD EPYC).", "r²SCAN single point with band energies (18 atoms, 192 k-points, bands at 123 k-points): 12 s on 16 vCPUs (AMD EPYC).", "Together these used 30 vCPU-minutes."]}}